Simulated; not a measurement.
{"formula": "CsRb2InP2", "space_group": "Ibam", "property": "refractive index and optical absorption", "method": {"name": "r²SCAN+rVV10 by independent particles, moved to HSE06's gap, without excitons, local fields, phonons or spin–orbit coupling", "program": "dft", "known_error": "In our tests on 54 crystals with direct gaps over 1.2 eV, it missed the refractive index measured below the gap by 3% on average, while Abbe numbers were about a quarter too high, and absorption near the edge was often only half the measured."}, "notes": ["The onsets share the error of HSE06's gap. In our tests on 150 semiconductors to which it gave 1 to 4 eV, HSE06 missed the measured gap by 0.3 eV on average, and was up to about 1 eV too narrow in ionic ones."], "caution": "The crystal's structure or ground state is in some doubt; see the notes after the results.", "structure": {"cell": {"a": 8.314, "b": 14.567, "c": 7.001}, "sites": [["Cs", "4a", 0, 0, 0.25], ["Rb", "8j", 0.2027, 0.3196, 0], ["In", "4b", 0.5, 0, 0.25], ["P", "8j", 0.1724, 0.5944, 0]], "relaxed_in": "r²SCAN+rVV10", "starting_structure": "a calculated one from the Alexandria database"}, "values": {"refractive_index_at_long_wavelengths": 2.52, "electronic_permittivity": 6.37, "refractive_index_at_589_nm": 2.9, "refractive_index_at_589_nm_by_polarisation": {"along a": 2.96, "along b": 2.77, "along c": 2.97}, "birefringence_at_long_wavelengths": 0.133, "birefringence_at_589_nm": 0.195, "abbe_number": null, "onset_of_direct_absorption_at_1_per_μm_eV": 1.48, "onset_above_band_gap_eV": 0.18, "onset_of_direct_absorption_at_10_per_μm_eV": 2.25, "direct_absorption_at_589_nm_per_μm": 8.0, "efficiency_of_an_ideal_solar_cell_0.5_μm_thick_by_direct_absorption_percent": 27.5}, "ground_state": {"method": "r²SCAN+rVV10", "program": "dft", "energy_above_hull_meV_per_atom": 30, "magnetic_order": "none"}, "notes_on_the_results": {"notes": ["Every transition is moved up by 0.43 eV, which makes the least direct gap 1.31 eV, as in HSE06. That is also its band gap, to within 0.02 eV.", "The transition across r²SCAN+rVV10's least direct gap, at Γ, is forbidden or nearly so: its Kane energy 2|p|²/m is under 0.01 eV. The first transition at that point whose mean Kane energy is 1 eV or more lies 0.15 eV higher.", "Some polarisation reaches 1 per μm at 1.45 eV, and at 1.72 eV all of them do, a spread of 0.27 eV. By axis, it is first reached at 1.45 eV along a, 1.49 eV along b and 1.72 eV along c.", "Up to 8 eV, the mean ε₂, smoothed by 0.1 eV, has a peak of 8.9 at 4.2 eV.", "Light of 589 nm lies above the direct gap, so the index there is the real part of a complex one, which we haven't tested and which can change fast with the wavelength. The mean index doesn't rise from 656 nm to 486, where it is 2.89 and 2.81, so it has no Abbe number.", "Sunlight (AM1.5G) offers 35.7 mA/cm² above the band gap of 1.30 eV, of which a film 500 nm thick on a mirror, with no reflection at its front, absorbs 29.8. With only the radiative loss of a perfect absorber with that gap, a film's efficiency would be 27.5%.", "The remaining notes are on the crystal's structure and ground state.", "At its size, the gap in r²SCAN+rVV10 is typically 20 to 40% too narrow, by our tests, and can be under half the real one."]}, "run_times": {"this_property": ["HSE06 single point with band energies (12 atoms, 32 k-points, bands at 4 k-points): 31 s on 16 vCPUs (Intel Xeon).", "r²SCAN+rVV10 single point with independent-particle optics (12 atoms, 75 k-points, 123 bands, k·p interpolation between the k-points): 2.2 min on 4 vCPUs (Intel Xeon).", "r²SCAN+rVV10 single point with independent-particle optics (12 atoms, 75 k-points, 1 k-point for the optics, 21 empty bands): 78 s on 4 vCPUs (Intel Xeon).", "Together these used 22 vCPU-minutes."]}}